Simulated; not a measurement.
{"formula": "GeSiS4", "space_group": "I-4", "property": "lattice thermal conductivity", "of": {"temperature_K": 300}, "method": {"name": "the phonons' Boltzmann equation with three-phonon, four-phonon and isotope scattering, and wave-like tunnelling between branches, on forces from r²SCAN", "program": "The DFT code, phono3py 4.13 and FourPhonon 1.3, with our own scripts for the force constants", "known_error": "In our test of r²SCAN near 300 K on 44 crystals that are bonded in three dimensions, it lay typically 13% above single crystals' measured values and 50% above polycrystals', and one in ten was off by a factor of 2."}, "notes": ["Ge and Si are ordered here on sites with like surroundings, over which a real sample may mix them at random. The conductivity is the ordered model's. Scattering by disorder is left out, so the disordered alloy's may be several times lower, above all where it mixes unlike masses.", "The conductivity is a mean over directions, for the perfect lattice as it is at 0 K, whether or not that survives to this temperature.", "The force constants were fitted to the forces in 244 randomly displaced supercells, with Born charges found by perturbation theory with r²SCAN.", "The strongest bonds set the cubic forces' share, which says little of a loosely held atom.", "The carriers' medians are weighted by the heat that each mode carries, and that of the free path needn't be the product of the other two. These medians follow whichever modes still carry the heat, so more scattering can raise them.", "Branches are counted from the lowest at each wavevector.", "The phonons' mesh has 2,366 wavevectors, and a listed mode's share of the heat is that of all its equivalent wavevectors together. The modes nearest Γ also stand for the longer waves that the mesh misses, so their shares, and those of the lowest frequencies, depend on the mesh.", "Tunnelling between branches is in the conductivity, and is left out of the shares of the heat and of the medians.", "The grains' walls are taken to scatter every phonon. The values by axis within one grain have the bulk crystal's tunnelling.", "Wavevectors q are in the reciprocal axes of the conventional cell.", "The remaining notes are on the crystal's structure and ground state.", "The gap in r²SCAN is typically 20 to 30% too narrow, by our tests."], "values": {"conductivity_W_per_m_K": 9.4, "conductivity_by_axis_W_per_m_K": {"a": 8.4, "b": 8.4, "c": 11}, "isotopically_pure_conductivity_W_per_m_K": 9.6, "conductivity_in_100_nm_grains_W_per_m_K": 5.6, "conductivity_by_axis_within_one_100_nm_grain_W_per_m_K": {"a": 5.3, "b": 5.3, "c": 6.2}, "frequency_below_which_heat_is_carried_in_100_nm_grains_cm-1": {"50%": 70, "90%": 147}, "percent_of_heat_by_the_lowest_three_branches_in_100_nm_grains": 81, "lattice_thermal_diffusivity_mm2_per_s": 6.2, "isochoric_heat_capacity_MJ_per_m3_K": 1.51, "heat_carriers": {"median_free_path_nm": 51, "median_speed_km_per_s": 2.5, "median_lifetime_ps": 18, "percent_of_heat_capacity_that_carries_half_the_heat": 2.4}, "frequency_below_which_heat_is_carried_cm-1": {"50%": 57, "90%": 122}, "percent_of_heat_by_frequency_cm-1": {"0 to 20": 8, "20 to 40": 23, "40 to 60": 23, "60 to 80": 20, "80 to 100": 11, "100 to 120": 5, "120 to 140": 3, "140 to 160": 3, "over 160": 5}, "percent_of_heat_by_branch": {"1": 34, "2": 27, "3": 27, "4": 2, "5": 2, "6": 3, "7 to 18": 5}, "modes_that_carry_the_most_heat": [{"branch": 3, "at": "q = (0, 0, 1/7)", "equivalent_wavevectors": 2, "frequency_cm-1": 23, "speed_km_per_s": 4.2, "lifetime_ps": 280, "percent_of_heat": 2.8}, {"branch": 1, "at": "q = (1/13, 0, 1/7)", "equivalent_wavevectors": 8, "frequency_cm-1": 15, "speed_km_per_s": 2.2, "lifetime_ps": 250, "percent_of_heat": 2.2}, {"branch": 3, "at": "q = (1/13, 0, 0)", "equivalent_wavevectors": 4, "frequency_cm-1": 20, "speed_km_per_s": 4.3, "lifetime_ps": 120, "percent_of_heat": 2.1}, {"branch": 3, "at": "q = (1/13, 0, 1/7)", "equivalent_wavevectors": 8, "frequency_cm-1": 36, "speed_km_per_s": 4.9, "lifetime_ps": 48, "percent_of_heat": 2.0}, {"branch": 2, "at": "q = (1/13, 0, 0)", "equivalent_wavevectors": 4, "frequency_cm-1": 16, "speed_km_per_s": 3.4, "lifetime_ps": 120, "percent_of_heat": 1.2}, {"branch": 1, "at": "q = (1/13, 0, 0)", "equivalent_wavevectors": 4, "frequency_cm-1": 8, "speed_km_per_s": 2.1, "lifetime_ps": 290, "percent_of_heat": 1.1}, {"branch": 1, "at": "q = (1/13, 1/13, 1/7)", "equivalent_wavevectors": 8, "frequency_cm-1": 15, "speed_km_per_s": 1.9, "lifetime_ps": 210, "percent_of_heat": 1.1}, {"branch": 2, "at": "q = (1/13, 0, 1/7)", "equivalent_wavevectors": 8, "frequency_cm-1": 22, "speed_km_per_s": 3.1, "lifetime_ps": 67, "percent_of_heat": 1.1}], "heat_capacity_weighted_anharmonic_linewidth_percent_of_frequency": 0.69, "cubic_forces_at_classical_thermal_displacements_percent_of_harmonic": 16, "four_phonon_percent_of_heat_carrying_phonons_scattering": 10, "tunnelling_percent_of_conductivity": 1}, "structure": {"cell": {"a": 5.616, "c": 8.853}, "sites": [["Ge", "2a", 0, 0, 0], ["Si", "2c", 0, 0.5, 0.25], ["S", "8g", 0.223, 0.2591, 0.1288]], "relaxed_in": "r²SCAN", "starting_structure": "a calculated one from the Alexandria database"}, "ground_state": {"method": "r²SCAN", "program": "dft", "energy_above_hull_meV_per_atom": 9, "magnetic_order": "none"}, "notes_on_the_results": {"notes": ["The conductivity would be 12% higher without four-phonon scattering, and 1% higher in the relaxation-time approximation.", "Our own correction for the longest sound waves, which phono3py's mesh samples poorly, gives 8% of the conductivity.", "By the fitted force constants, the lowest optical mode at Γ is 112 cm⁻¹, with 93% of its kinetic energy on S; and the lowest mode of the waves that double the cell, at q = (1/2, 0, 1/2), is 53 cm⁻¹, with 54% of its kinetic energy on S, 35% on Ge and 11% on Si.", "A separate calculation of its harmonic spectrum, by frozen waves, found no imaginary mode at its own wavevectors."]}, "run_times": {"this_property": ["Drawing of randomly displaced supercells: 1 s on 4 vCPUs (AMD EPYC).", "r²SCAN single point, 246 runs: from 5 s (18 atoms, 12 k-points) to 31 s (30 atoms, 12 k-points) on 4 vCPUs, summing to 47 min.", "r²SCAN single point, 2 runs (30 atoms, 16 k-points): 8 to 10 s each on 16 vCPUs (AMD EPYC).", "r²SCAN DFPT permittivity and Born charges with their ground state (6 atoms, 4×4×4 k-mesh, further k-points of its own for the field's response): 15 s on 4 vCPUs (AMD EPYC).", "phono3py and FourPhonon, phonon Boltzmann transport with three-phonon scattering and randomly sampled four-phonon processes, after a fit of force constants to given forces (6 atoms, 2,366 three-phonon q-points): 5.4 min on 16 vCPUs (AMD EPYC).", "Together these used 4.7 vCPU-hours."]}}